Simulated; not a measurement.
{"formula": "PtGa2", "space_group": "Fm-3m", "property": "relaxed structure and formation energy", "method": {"name": "r²SCAN", "program": "our DFT code", "known_error": "On alloys and other crystals with few anions or none in our tests, it missed measured formation enthalpies by 0.05 eV per atom and volumes by 1.5% on average."}, "notes": ["A learned potential took the relaxation's first steps, and DFT finished it. No distortion of lower symmetry was looked for, except any that an order of spins or orbitals brings, so the crystal may be unstable against one.", "The values with spin–orbit coupling rest on a further run, with no atom moved. All the others leave it out. In our tests on six compounds, our DFT code and VASP differed by 0.01 eV per atom on average in the coupling's effect on the formation energy.", "The hull is built from a list of measured and predicted phases of these elements, in the same method. Most of those were relaxed by a learned potential and then loosely by DFT, which in a few left the potential's cell as it was.", "In our tests the cohesive energies of 22 transition metals missed by 0.4 eV per atom on average, and a compound carries its elements' errors in proportion.", "The states at the Fermi level are averaged over about 0.1 eV.", "The formation energy is relative to fcc Pt and α-Ga."], "structure": {"cell": {"a": 5.935}, "sites": [["Pt", "4a", 0, 0, 0], ["Ga", "8c", 0.25, 0.25, 0.25]], "relaxed_in": "r²SCAN", "before_relaxation": {"source": "a measured one from the Crystallography Open Database", "space_group": "Fm-3m", "cell": {"a": 5.911}, "sites": [["Pt", "4a", 0, 0, 0], ["Ga", "8c", 0.25, 0.25, 0.25]]}}, "values": {"formation_energy_eV_per_atom": -0.63, "energy_above_hull_meV_per_atom": 0, "cohesive_energy_eV_per_atom": 4.42, "band_gap_eV": 0.0, "states_at_fermi_level_per_eV_per_atom": 0.36, "unenhanced_sommerfeld_coefficient_mJ_per_K2_per_mol_of_atoms": 0.84, "density_g_per_cm3": 10.63, "volume_Å3_per_atom": 17.42, "magnetic_order": "none", "formation_energy_with_spin_orbit_eV_per_atom": -0.618, "band_gap_with_spin_orbit_eV": 0.0, "states_at_fermi_level_with_spin_orbit_per_eV_per_atom": 0.36, "dimensions_of_bonding": 3, "is_polar": false, "nearest_neighbours_Å": {"Pt–Ga": 2.57}, "neighbours": {"Pt": "8 Ga at 2.57 Å [cube]", "Ga": "4 Pt at 2.57 Å and 6 Ga at 2.97 Å"}, "lowest_mixture_of_other_formulas": [{"formula": "Pt3Ga7", "space_group": "Im-3m", "share_of_atoms": 0.667, "formation_energy_eV_per_atom": -0.559, "structure_is_from": "the Materials Project"}, {"formula": "Pt2Ga3", "space_group": "P-3m1", "share_of_atoms": 0.333, "formation_energy_eV_per_atom": -0.641, "structure_is_from": "the Materials Project"}], "energy_above_that_mixture_meV_per_atom": -44}, "measured": ["Measured at an unlisted temperature: a = 5.911 Å (Wyckoff, Crystal Structures, volume 1, 1963; COD 9009033). The relaxed volume is 1.2% larger.", "Measured: band gap 0 eV (CaF2 type, a metal, no gap).", "Measured: volume 17.21 Å³/atom (diffraction)."], "notes_on_the_results": {"notes": ["Another structure of this formula, one from the Materials Project in space group I4_1/acd, lies 1 meV per atom above the crystal, which counts as a tie, and its volume is about 5% smaller.", "The relaxed crystal is itself among the listed phases, one from the Materials Project, and the Materials Project or the COD lists a sample in its space group.", "No lower state came from starting with parallel spins."]}, "run_times": {"relaxation_and_ground_state": ["Our DFT code, r²SCAN single point, 4 runs (3 atoms): from 3 s (9×9×9 k-mesh, light settings) to 8 s (9×9×9 k-mesh, spin-polarised, light settings) on 4 vCPUs (Intel Xeon), summing to 21 s.", "Our DFT code, r²SCAN relaxation, 2 runs (3 atoms, 4 steps): 3 s (9×9×9 k-mesh) and 24 s (16×16×16 k-mesh) on 4 vCPUs.", "Our DFT code, r²SCAN single point with band energies (3 atoms, 1,024 k-points, bands at 145 k-points): 2 s on 4 vCPUs (AMD EPYC).", "Our DFT code, r²SCAN single point with density of states (3 atoms, 14×14×14 k-mesh): 6 s on 4 vCPUs (Intel Xeon 6975P-C).", "Our DFT code, r²SCAN+SOC single point with density of states (3 atoms, 14×14×14 k-mesh): 8 s on 16 vCPUs (AMD EPYC).", "Together these used 5.9 vCPU-minutes."]}}